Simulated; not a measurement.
{"formula": "Fe7Ti5O18", "space_group": "P1", "property": "refractive index and optical absorption", "method": {"name": "r²SCAN+U by independent particles, moved to HSE06's gap, without excitons, local fields, phonons or spin–orbit coupling", "program": "dft", "known_error": "We have no test on magnets, and in our tests on 54 other crystals with direct gaps over 1.2 eV, it missed the refractive index measured below the gap by 3% on average."}, "notes": ["In a magnet one shift for all transitions is crude, and those within an ion's own shell, which colour many such crystals, are missing.", "The onsets share the error of HSE06's gap. In our tests on 44 magnetic insulators of 3d metals, HSE06 missed the measured gap, mostly an edge of absorption, by 0.7 eV on average, and was usually too wide.", "Coordinates of k are in the reciprocal axes of the conventional cell.", "The remaining notes are on the crystal's structure and ground state.", "In our tests on oxides, the gap in r²SCAN with a U missed measured ones by 0.5 eV on average, and was about as often too wide as too narrow.", "r²SCAN+U can choose the wrong magnetic order, or give one to a crystal that really has none."], "caution": "Some of these results are doubtful; see the notes after them.", "values": {"refractive_index_at_long_wavelengths": 2.38, "electronic_permittivity": 5.66, "refractive_index_at_589_nm": 2.47, "refractive_index_at_589_nm_by_polarisation": {"at 42° from c": 2.36, "at 42° from a": 2.49, "at 49° from b": 2.57}, "birefringence_at_long_wavelengths": 0.174, "birefringence_at_589_nm": 0.21, "abbe_number": null, "onset_of_direct_absorption_at_1_per_μm_eV": 1.53, "onset_above_band_gap_eV": 0.09, "onset_of_direct_absorption_at_10_per_μm_eV": 3.25, "direct_absorption_at_589_nm_per_μm": 0.97, "efficiency_of_an_ideal_solar_cell_0.5_μm_thick_by_direct_absorption_percent": 27.2}, "structure": {"cell": {"a": 5.544, "b": 7.494, "c": 8.835, "alpha": 112.75, "beta": 105.99, "gamma": 96.18}, "sites": [["Fe", "1a", 0, 0, 0], ["Fe", "1a", -0.0015, 0.5089, 0.0079], ["Fe", "1a", 0.2341, 0.8812, 0.3364], ["Fe", "1a", 0.3256, 0.833, 0.6626], ["Fe", "1a", 0.5762, 0.2083, 0.0042], ["Fe", "1a", 0.6563, 0.1744, 0.3355], ["Fe", "1a", 0.9024, 0.5516, 0.6688], ["Ti", "1a", 0.2337, 0.3718, 0.3346], ["Ti", "1a", 0.3235, 0.3404, 0.673], ["Ti", "1a", 0.5821, 0.7189, 0.0042], ["Ti", "1a", 0.6517, 0.6736, 0.3346], ["Ti", "1a", 0.9083, 0.0499, 0.6703], ["O", "1a", -0.0145, 0.3146, 0.1146], ["O", "1a", 0.0065, 0.3274, 0.7558], ["O", "1a", 0.0247, 0.3436, 0.46], ["O", "1a", 0.2208, 0.0431, 0.8725], ["O", "1a", 0.2103, 0.0631, 0.5786], ["O", "1a", 0.2525, 0.0857, 0.2309], ["O", "1a", 0.3331, 0.6388, 0.7851], ["O", "1a", 0.3482, 0.6535, 0.428], ["O", "1a", 0.3783, 0.6852, 0.1357], ["O", "1a", 0.5487, 0.3905, 0.232], ["O", "1a", 0.5215, 0.374, 0.5417], ["O", "1a", 0.5628, 0.3994, 0.8952], ["O", "1a", 0.6548, 0.9749, 0.4516], ["O", "1a", 0.6765, 0.9967, 0.0911], ["O", "1a", 0.7055, 0.0195, 0.8024], ["O", "1a", 0.8684, 0.7141, 0.2156], ["O", "1a", 0.8852, 0.7145, 0.9168], ["O", "1a", 0.8978, 0.7432, 0.559]], "relaxed_in": "r²SCAN+U (U = 2.5 eV on Fe and 1.4 eV on Ti)", "starting_structure": "a calculated one from the Materials Project"}, "ground_state": {"method": "r²SCAN+U", "program": "dft", "energy_above_hull_meV_per_atom": 11, "magnetic_order": "ferrimagnetic"}, "notes_on_the_results": {"notes": ["Every transition is moved up by 0.51 eV, which makes the least direct gap 1.45 eV, as in HSE06. That is also its band gap, to within 0.02 eV.", "The transition across r²SCAN+U's least direct gap, at the zone-boundary point k = (0.5, 0.5, −0.5), is forbidden or nearly so: its Kane energy 2|p|²/m is under 0.01 eV. No transition at that point up to 3.0 eV higher has a mean Kane energy of 1 eV.", "Some polarisation reaches 1 per μm at 1.51 eV, and at 1.68 eV all of them do, a spread of 0.18 eV. The first polarisation lies at 27° from c and the last nearly perpendicular to the bc plane, 82° apart.", "Up to 8 eV, the mean ε₂, smoothed by 0.1 eV, has peaks of 1.3 at 1.8 eV, 1.1 at 2.7 eV, 4.7 at 4.3 eV and 5.3 at 6.3 eV.", "Light of 589 nm lies above the direct gap, so the index there is the real part of a complex one, which we haven't tested and which can change fast with the wavelength. The mean index rises by 0.3470 from 656 to 486 nm, for an Abbe number of 4.3, which doesn't count, since the crystal absorbs at or near those wavelengths.", "Sunlight (AM1.5G) offers 31.2 mA/cm² above the band gap of 1.44 eV, of which a film 500 nm thick on a mirror, with no reflection at its front, absorbs 25.9. With only the radiative loss of a perfect absorber with that gap, a film's efficiency would be 27.2%."]}, "run_times": {"this_property": ["HSE06 single point with band energies (30 atoms, 36 k-points, bands at 7 k-points, spin-polarised): 5.5 min on 16 vCPUs (AMD EPYC).", "r²SCAN+U single point with independent-particle optics (30 atoms, 140 k-points, 286 bands, k·p interpolation between the k-points, spin-polarised): 7.4 min on 16 vCPUs (AMD EPYC).", "r²SCAN+U single point with independent-particle optics (30 atoms, 140 k-points, 1 k-point for the optics, 97 empty bands, spin-polarised): 7.8 min on 16 vCPUs (AMD EPYC).", "Together these used 5.5 vCPU-hours."]}}